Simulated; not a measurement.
{"formula": "RbK2AlSb2", "space_group": "Ibam", "property": "refractive index and optical absorption", "method": {"name": "r²SCAN+rVV10 by independent particles, moved to HSE06's gap, without excitons, local fields, phonons or spin–orbit coupling", "program": "dft", "known_error": "In our tests on 54 crystals with direct gaps over 1.2 eV, it missed the refractive index measured below the gap by 3% on average, while Abbe numbers were about a quarter too high, and absorption near the edge was often only half the measured."}, "notes": ["If p, d or f levels of Sb form a band edge, spin–orbit coupling mixes them, which can brighten a weak or forbidden transition, though not one that parity forbids, and can shrink the spread between polarisations.", "The onsets share the error of HSE06's gap. In our tests on 150 semiconductors to which it gave 1 to 4 eV, HSE06 missed the measured gap by 0.3 eV on average, and was up to about 1 eV too narrow in ionic ones.", "The remaining notes are on the crystal's structure and ground state.", "Without spin–orbit coupling, a narrow gap in r²SCAN+rVV10 of a compound of Sb, Te, Hg or Tl can be too wide as well as too narrow."], "structure": {"cell": {"a": 8.91, "b": 14.477, "c": 7.158}, "sites": [["Rb", "4a", 0, 0, 0.25], ["K", "8j", 0.1825, 0.3215, 0], ["Al", "4b", 0.5, 0, 0.25], ["Sb", "8j", 0.1775, 0.5938, 0]], "relaxed_in": "r²SCAN+rVV10", "starting_structure": "a calculated one from the Open Quantum Materials Database"}, "values": {"refractive_index_at_long_wavelengths": 2.62, "electronic_permittivity": 6.87, "refractive_index_at_589_nm": 3.2, "refractive_index_at_589_nm_by_polarisation": {"along a": 3.31, "along b": 3.04, "along c": 3.28}, "birefringence_at_long_wavelengths": 0.153, "birefringence_at_589_nm": 0.275, "abbe_number": null, "onset_of_direct_absorption_at_1_per_μm_eV": 1.63, "onset_above_band_gap_eV": 0.32, "onset_of_direct_absorption_at_10_per_μm_eV": 1.96, "direct_absorption_at_589_nm_per_μm": 14, "efficiency_of_an_ideal_solar_cell_0.5_μm_thick_by_direct_absorption_percent": 23.3}, "ground_state": {"method": "r²SCAN+rVV10", "program": "dft", "energy_above_hull_meV_per_atom": 19, "magnetic_order": "none"}, "notes_on_the_results": {"notes": ["Every transition is moved up by 0.30 eV, which makes the least direct gap 1.33 eV, as in HSE06. That is also its band gap, to within 0.02 eV.", "The transition across r²SCAN+rVV10's least direct gap, at Γ, is forbidden or nearly so: its Kane energy 2|p|²/m is under 0.01 eV. The first transition at that point whose mean Kane energy is 1 eV or more lies 0.25 eV higher.", "Direct absorption that is under 1 per μm, but can still matter in a thick piece, begins at the least direct gap of 1.33 eV.", "Some polarisation reaches 1 per μm at 1.58 eV, and at 1.68 eV all of them do, a spread of 0.10 eV. By axis, it is first reached at 1.68 eV along a, 1.58 eV along b and 1.64 eV along c.", "Up to 8 eV, the mean ε₂, smoothed by 0.1 eV, has peaks of 10 at 3.5 eV and 11 at 4.0 eV.", "Light of 589 nm lies above the direct gap, so the index there is the real part of a complex one, which we haven't tested and which can change fast with the wavelength. The mean index doesn't rise from 656 nm to 486, where it is 3.30 and 3.11, so it has no Abbe number.", "Sunlight (AM1.5G) offers 35.5 mA/cm² above the band gap of 1.32 eV, of which a film 500 nm thick on a mirror, with no reflection at its front, absorbs 25.0. With only the radiative loss of a perfect absorber with that gap, a film's efficiency would be 23.3%."]}, "run_times": {"this_property": ["HSE06 single point with band energies (12 atoms, 32 k-points, bands at 5 k-points): 42 s on 16 vCPUs (Intel Xeon).", "r²SCAN+rVV10 single point with independent-particle optics (12 atoms, 32 k-points, 138 bands, k·p interpolation between the k-points): 1.8 min on 4 vCPUs (Intel Xeon).", "r²SCAN+rVV10 single point with independent-particle optics (12 atoms, 32 k-points, 1 k-point for the optics, 22 empty bands): 69 s on 4 vCPUs (Intel Xeon).", "Together these used 23 vCPU-minutes."]}}